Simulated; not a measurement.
{"formula": "VTe4", "space_group": "P4/mcc", "property": "magnetic ordering temperature, exchange couplings and magnons", "method": {"name": "r²SCAN linear response, with a classical Monte Carlo", "program": "The DFT code and UppASD 6.0.2"}, "notes": ["These values belong to the calculated collinear order, which may well not be the real one, and another order would have others.", "The spins are turned slightly, with all the electrons free to relax, and the energy is mapped on E = −Σ J e·e over pairs of unit vectors, so a positive J favours parallel spins.", "The model leaves out anisotropy, which can hold a collinear order against a small gain.", "The Curie–Weiss temperature is much rougher than an ordering temperature, and can have the wrong sign where couplings compete.", "A coupling's neighbours are the number of such pairs that an atom of its first site has, on average.", "With the same couplings, quantum spins S would have mean-field and Curie–Weiss temperatures (S + 1)/S times as large as these classical ones.", "The values leave out spin–orbit coupling.", "The remaining notes are on the crystal's structure and ground state.", "r²SCAN+rVV10 can choose the wrong magnetic order, or give one to a crystal that really has none."], "caution": "Some of these results are doubtful; see the notes after them.", "values": {"neel_temperature_K": null, "mean_field_temperature_K": null, "curie_weiss_temperature_K": -229, "model_keeps_the_order": false, "magnon_bandwidth_meV": null, "mean_spins_with_what_they_induce_μB": {"V": 1.43}, "chief_couplings": [{"pair": "V–V", "distance_Å": 3.59, "neighbours": 2, "spins": "parallel", "J_meV": -14.2}, {"pair": "V–V", "distance_Å": 6.39, "neighbours": 4, "spins": "opposed", "J_meV": -1.0}, {"pair": "V–V", "distance_Å": 7.33, "neighbours": 8, "spins": "opposed", "J_meV": -4.0}, {"pair": "V–V", "distance_Å": 9.04, "neighbours": 4, "spins": "parallel", "J_meV": 1.5}, {"pair": "V–V", "distance_Å": 9.62, "neighbours": 8, "spins": "opposed", "J_meV": -0.34}, {"pair": "V–V", "distance_Å": 9.73, "neighbours": 8, "spins": "parallel", "J_meV": 0.7}]}, "structure": {"cell": {"a": 6.391, "c": 7.184}, "sites": [["V", "2a", 0, 0, 0.25], ["Te", "8m", 0.1408, 0.3173, 0]], "relaxed_in": "r²SCAN+rVV10", "starting_structure": "a calculated one, made by putting other elements into a structure from the Materials Project or the Crystallography Open Database and relaxing it with the learned potential PET-OMat"}, "ground_state": {"method": "r²SCAN+rVV10", "program": "dft", "energy_above_hull_meV_per_atom": 86, "magnetic_order": "antiferromagnetic"}, "notes_on_the_results": {"notes": ["In this calculation it is an insulator, with a gap of 0.45 eV. That is judged on a k-mesh, between whose points so narrow a gap may close.", "All of one atom's couplings add up to: V +17.3 meV. In such a sum each counts as positive where it favours this order. The model fades them out between 7 and 14 Å, and each sum is of the faded ones, though the chief couplings are given whole. In the model, parallel spins lie 38 meV per spin above this order, with the structure held.", "Cooled in UppASD, the model ends in another collinear order, 19 meV per spin below this order. That gain is 68.6% of the cooled state's energy. In that state the V–V pairs at 3.59 Å that are parallel in this order have a mean cosine of −1.00, and the V–V pairs at 6.39 Å that are opposed in this order have a mean cosine of +1.00.", "In a classical Monte Carlo (UppASD) the cooled state orders at 156 K, against 213 K in mean field. Since that state isn't the collinear order that was calculated, neither of its temperatures is given as a value. Couplings from small turns may not hold so far from the calculated order, so they suggest only that turning some spins would lower it.", "The response is on a k-mesh of 54 points, with a smearing of 0.05 eV.", "The remaining notes are on the crystal's structure and ground state.", "Learned potentials relaxed some other structures of this formula and put them higher, and DFT didn't calculate them, so one may still be lower.", "Calculated moments can open a gap as narrow as this crystal's in one that is really a metal, as r²SCAN's do in TaSe₂, though a real gap may also be wider."]}, "run_times": {"this_property": ["r²SCAN single point (20 atoms, 36 k-points, spin-polarised, light settings): 15 s on 4 vCPUs (AMD EPYC).", "r²SCAN single point with exchange couplings (20 atoms, 54 k-points, spin-polarised): 7.5 min on 16 vCPUs (Intel Xeon).", "UppASD, classical Heisenberg Monte Carlo temperature scan with the model's ground state (4 spins and 132 couplings per cell, supercells of some thousands of spins): 2.6 min on 2 vCPUs (AMD EPYC).", "Together these used 2.1 vCPU-hours."]}}